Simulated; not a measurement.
{"formula": "Ba2Sr5Ca2", "space_group": "C2/m", "property": "a calculation that gave no result", "of": {"calculation": "small strains"}, "method": {"name": "small strains, for the crystal as relaxed in r²SCAN", "program": "The DFT code for the ground state"}, "caution": "The crystal's structure or ground state is in some doubt; see the notes after the results.", "structure": {"cell": {"a": 20.107, "b": 4.174, "c": 12.422, "beta": 102.39}, "sites": [["Ba", "4i", 0.4949, 0, 0.3162], ["Sr", "2a", 0, 0, 0], ["Sr", "4i", 0.1677, 0, 0.5552], ["Sr", "4i", 0.1763, 0, 0.2221], ["Ca", "4i", 0.1768, 0, 0.8921]], "relaxed_in": "r²SCAN", "starting_structure": "a calculated one from the Alexandria database"}, "ground_state": {"method": "r²SCAN", "program": "dft", "energy_above_hull_meV_per_atom": 61, "magnetic_order": "antiferromagnetic"}, "notes_on_the_results": {"notes": ["A strained cell's calculation didn't finish.", "The remaining notes are on the crystal's structure and ground state.", "Only some starts reach its moments, and DFT often gives such a metal moments that the real one lacks, so this one's may not be real."]}, "run_times": {"this_calculation": ["r²SCAN relaxation in a fixed cell for the elastic constants, 4 runs (18 atoms, 11×11×11 k-mesh, spin-polarised): from 16 min (3 steps) to 30 min (4 steps) on 16 vCPUs (Intel Xeon), summing to 1.7 h.", "r²SCAN relaxation in a fixed cell for the elastic constants, with its SCF unconverged, 2 runs (18 atoms, 11×11×11 k-mesh, spin-polarised): 1.8 to 4.5 h each on 32 vCPUs (Intel Xeon).", "r²SCAN relaxation in a fixed cell for the elastic constants, out of memory (18 atoms, 11×11×11 k-mesh, spin-polarised): 90 s on 16 vCPUs (Intel Xeon).", "Together these used 232 vCPU-hours."]}}